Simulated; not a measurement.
{"formula": "KAcTe2O8", "space_group": "C2/m", "property": "relaxed structure and formation energy", "method": {"name": "r²SCAN", "program": "our DFT code", "known_error": "On oxides and halides in our tests, it missed measured formation enthalpies by 0.07 eV per atom and volumes by 1% on average."}, "notes": ["A learned potential took the relaxation's first steps, and DFT finished it. No distortion of lower symmetry was looked for, except any that an order of spins or orbitals brings, so the crystal may be unstable against one.", "The values with spin–orbit coupling rest on a further run, with no atom moved. All the others leave it out. In our tests on six compounds, our DFT code and VASP differed by 0.01 eV per atom on average in the coupling's effect on the formation energy.", "The hull is built from a list of measured and predicted phases of these elements, in the same method. Most of those were relaxed by a learned potential and then loosely by DFT, which in a few left the potential's cell as it was.", "A label such as Te1 counts that element's sites, in the structure's order.", "The formation energy is relative to bcc K, fcc Ac, trigonal Te and O₂ molecules.", "Our list of phases has no other structure of this formula, so none was compared.", "Actinium has no stable isotope, so this crystal is radioactive.", "The gap in r²SCAN is typically 20 to 30% too narrow, by our tests."], "values": {"formation_energy_eV_per_atom": -1.839, "energy_above_hull_meV_per_atom": 0, "cohesive_energy_eV_per_atom": 4.48, "band_gap_eV": 2.57, "gap_is_direct": false, "least_direct_gap_eV": 2.75, "density_g_per_cm3": 5.83, "volume_Å3_per_atom": 15.4, "magnetic_order": "none", "formation_energy_with_spin_orbit_eV_per_atom": -1.826, "band_gap_with_spin_orbit_eV": 2.57, "least_direct_gap_with_spin_orbit_eV": 2.75, "dimensions_of_bonding": 3, "is_polar": false, "nearest_neighbours_Å": {"Te–O": 1.82, "Ac–O": 2.46, "K–O": 2.77}, "neighbours": {"K": "8 O at 2.77 to 3.15 Å [1 more O at 3.61 Å]", "Ac": "8 O (2 at 2.46, 2 at 2.53 and 4 at 2.74 Å)", "Te1 and Te2": "6 O at 1.82 to 2.14 Å [TeO₆ octahedron, uneven bonds, angles 74 to 104°]", "O1": "1 Te at 1.86 Å, 2 Ac at 2.74 Å and 1 K at 2.85 Å", "O2": "3 Te at 2.14 Å and 1 K at 2.77 Å", "O3 and O4": "1 Te at 1.82 to 1.84 Å, 1 Ac at 2.46 to 2.53 Å and 1 K at 2.84 to 2.96 Å", "O5": "2 Te at 1.95 and 2.04 Å (108° apart), 1 Ac at 2.74 Å and 1 K at 3.15 Å"}, "shortest_distances_of_other_pairs_Å": {"K–Te": 3.5, "K–K": 3.75}, "lowest_mixture_of_other_formulas": [{"formula": "Ac2Te2O9", "space_group": "P-1", "share_of_atoms": 0.542, "formation_energy_eV_per_atom": -2.238, "structure_is_by_analogy": true}, {"formula": "K2Te2O7", "space_group": "Imma", "share_of_atoms": 0.458, "formation_energy_eV_per_atom": -1.363, "structure_is_by_analogy": true}], "energy_above_that_mixture_meV_per_atom": -2}, "structure": {"cell": {"a": 10.788, "b": 11.033, "c": 7.623, "beta": 125.43}, "sites": [["K", "4i", 0.1858, 0, 0.5316], ["Ac", "4g", 0, 0.2118, 0], ["Te", "4h", 0, 0.3455, 0.5], ["Te", "4i", 0.2904, 0, 0.0602], ["O", "4i", 0.0795, 0, 0.9018], ["O", "4i", 0.4823, 0, 0.6533], ["O", "8j", 0.0554, 0.2442, 0.3676], ["O", "8j", 0.1776, 0.3763, 0.0706], ["O", "8j", 0.2106, 0.379, 0.7381]], "relaxed_in": "r²SCAN", "before_relaxation": {"source": "a guess, made by putting other elements into another crystal's structure, and relaxing or resizing it with learned potentials", "space_group": "C2/m", "cell": {"a": 10.688, "b": 11.013, "c": 7.59, "beta": 125.27}, "sites": [["K", "4i", 0.1867, 0, 0.5312], ["Ac", "4g", 0, 0.2117, 0], ["Te", "4h", 0, 0.3447, 0.5], ["Te", "4i", 0.2894, 0, 0.0585], ["O", "4i", 0.0755, 0, 0.8991], ["O", "4i", 0.4829, 0, 0.6555], ["O", "8j", 0.0549, 0.2438, 0.3632], ["O", "8j", 0.1778, 0.3745, 0.0723], ["O", "8j", 0.214, 0.3783, 0.7391]]}}, "notes_on_the_results": {"notes": ["Through its 8 O, Ac shares edges with 1 Ac and 2 Te, and corners with 6 Te. Through its 6 O, Te1 shares edges with 3 Te, and corners with 4 Ac. Through its 6 O, Te2 shares edges with 2 Ac and 2 Te, and corners with 2 Ac. That count leaves out K.", "The relaxed crystal is itself among the listed phases, one built by analogy with a form of KLaW₂O₈.", "No moments survive from a start with parallel spins.", "The band gap is indirect, from the zone-boundary point k = (1, 0, −0.5) to Γ. The least direct gap lies at Γ. Here k is in the reciprocal axes of the conventional cell."]}, "run_times": {"relaxation_and_ground_state": ["The learned potential PET-MAD, first guess at the structure, which DFT may not use (24 atoms): 18 s on 4 vCPUs (AMD EPYC).", "Our DFT code, r²SCAN single point, 2 runs (24 atoms): 33 s (24 k-points) and 1.7 min (3×3×3 k-mesh, spin-polarised) on 4 vCPUs (Intel Xeon).", "Our DFT code, r²SCAN single point (24 atoms, 120 k-points): 29 s on 16 vCPUs (Intel Xeon).", "Our DFT code, r²SCAN relaxation (24 atoms, 3×3×3 k-mesh, 8 steps): 68 s on 16 vCPUs (Intel Xeon).", "Our DFT code, r²SCAN single point with band energies, 2 runs (24 atoms, 3×3×3 k-mesh): 18 s (bands at 26 k-points) and 25 s (bands at 68 k-points) on 16 vCPUs (Intel Xeon).", "Our DFT code, r²SCAN+SOC single point with band energies (24 atoms, 24 k-points, bands at 11 k-points): 2.1 min on 16 vCPUs (Intel Xeon).", "Together these used 81 vCPU-minutes."]}}